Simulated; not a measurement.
{"formula": "Sc2SbTe", "space_group": "P6_3/mmc", "property": "surface energy and work function", "of": {"face": "(1 0 -1 1)", "termination": "half a plane of Sb, with Te at 0.29 Å beneath it as cut"}, "method": {"name": "r²SCAN+rVV10 on a slab", "program": "dft", "known_error": "In our r²SCAN tests, work functions were 0.2 eV too low on average and up to 0.7 (37 faces of 16 crystals), and five elements' mean surface energies within 21% of measurement; compounds' are untested."}, "notes": ["The surface stress is rough: in our test on one face of a metal, it went from 0.8 to 1.9 N/m with the mesh and the thickness.", "The cut leaves half of one plane on each side, and a face that ends in a whole plane can have very different values.", "The cut breaks 8.6 Sc–Sb (2.87 Å) and 6.9 Sc–Te (2.99 Å) bonds per nm², for the two new faces together.", "The slab is bare and stoichiometric. A learned potential (PET-OMat) chose its cut and starting positions, from which r²SCAN+rVV10 relaxed it. A reconstruction may have been missed, and no other thickness was tried.", "The values leave out spin–orbit coupling."], "caution": "The crystal's structure or ground state is in some doubt; see the notes after the results.", "values": {"surface_energy_J_per_m2": 1.05, "work_function_eV": 4.25, "tensile_surface_stress_averaged_over_directions_N_per_m": 0.5, "outer_atoms_move_out_from_slab_middle_A": {"Sb": 0.13}}, "structure": {"cell": {"a": 4.134, "c": 13.643}, "sites": [["Sc", "4f", "1/3", "2/3", 0.6175], ["Sb", "2a", 0, 0, 0], ["Te", "2c", "1/3", "2/3", 0.25]], "relaxed_in": "r²SCAN+rVV10", "starting_structure": "a calculated one, made by putting other elements into a structure from the Materials Project or the Crystallography Open Database and relaxing it with the learned potential PET-OMat", "slab": {"atoms": 48, "thickness_A": 10.4, "surface_cell": {"a": 8.27, "b": 14.26, "gamma": 81.7}}}, "ground_state": {"method": "r²SCAN+rVV10", "program": "dft", "energy_above_hull_meV_per_atom": 0, "magnetic_order": "none"}, "notes_on_the_results": {"notes": ["Another cut of this face gives 0.99 J/m², as the mean of its two sides.", "The remaining notes are on the crystal's structure and ground state.", "Learned potentials relaxed some other structures of this formula and put them higher, and DFT didn't calculate them, so one may still be lower."]}, "run_times": {"this_property": ["The learned potential PET-OMat, first guess at the structure, which DFT may not use (8 atoms): 9 s on 4 vCPUs (Intel Xeon).", "The learned potential PET-OMat, screening and relaxations of candidate slabs, 3 runs (at most 112 atoms): from 35 s (1 face) to 2.7 min (13 faces) on 16 vCPUs, summing to 4.0 min.", "r²SCAN+rVV10 relaxation in a fixed cell (24 atoms, 27 k-points, cell with vacuum, 5 steps): 63 s on 4 vCPUs (AMD EPYC 9R45).", "r²SCAN+rVV10 single point, 3 runs: from 76 s (8 atoms, 1,064 k-points) to 1.9 min (24 atoms, 56 k-points, cell with vacuum) on 4 vCPUs, summing to 4.9 min.", "r²SCAN+rVV10 relaxation in a fixed cell, 3 runs (cell with vacuum): from 28 s (16 atoms, 54 k-points, 5 steps) to 69 s (24 atoms, 27 k-points, 4 steps) on 16 vCPUs (AMD EPYC), summing to 2.7 min.", "r²SCAN+rVV10 single point, 5 runs: from 29 s (16 atoms, 560 k-points) to 1.8 min (48 atoms, 28 k-points, cell with vacuum) on 16 vCPUs (AMD EPYC), summing to 4.8 min.", "Together these used 3.5 vCPU-hours.", "These runs were for 4 cuts of its faces together."]}}